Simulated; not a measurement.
{"formula": "MnAgZn4", "space_group": "P4/mmm", "property": "magnetic moments under pressure", "method": {"name": "r²SCAN, from cells of slightly less and more volume with the shape and atoms relaxed, at 0 K", "program": "dft", "known_error": "In our tests of r²SCAN on three strongly magnetic metals, the net moment's fall with pressure was within 12% of the measured one in two of them, but three times too small in YFe₂, and in 29 crystals whose d ln m/d ln V was 1 or more, another meta-GGA found no magnetic order in half, and typically differed by a factor of two in the rest."}, "notes": ["The remaining notes are on the crystal's structure and ground state.", "r²SCAN can give a metal moments that are too large, or that the real one lacks, and can choose the wrong order."], "caution": "The crystal's structure or ground state is in some doubt; see the notes after the results.", "values": {"log_moment_slope_with_log_volume": 0.57, "hydrostatic_bulk_modulus_GPa": 98.4}, "structure": {"cell": {"a": 2.838, "c": 10.904}, "sites": [["Mn", "1a", 0, 0, 0], ["Ag", "1d", 0.5, 0.5, 0.5], ["Zn", "2g", 0, 0, 0.3231], ["Zn", "2h", 0.5, 0.5, 0.165]], "relaxed_in": "r²SCAN", "starting_structure": "a calculated one from the Alexandria database"}, "ground_state": {"method": "r²SCAN", "program": "dft", "energy_above_hull_meV_per_atom": 36, "magnetic_order": "antiferromagnetic", "kind_of_order_is_decided_in_this_method": false}, "notes_on_the_results": {"notes": ["With 2% less and more volume (steps of 0.02 in ln V), and the shape and atoms relaxed, in the same magnetic order, the pressure changes by +2.04 and −1.89 GPa, which is a bulk modulus of 98.4 GPa. Each 1% of volume changes a by 0.33% and c by 0.34%.", "The integral of the spin density's size, which is 0.72 μB per atom, changes by −1.30% when squeezed and by +0.98% when stretched, so d ln m/d ln V is 0.57.", "The remaining notes are on the crystal's structure and ground state.", "The magnetic order is undecided, since the lowest states are too close to rank with confidence."]}, "run_times": {"this_property": ["r²SCAN relaxation in a fixed cell, 7 runs (12 atoms, 576 k-points, spin-polarised): from 28 s (3 steps) to 63 s (4 steps) on 16 vCPUs, summing to 5.0 min."]}}